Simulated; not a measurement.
{"series": "Ta(CH3)2Cl* → Ta(CH3)2* + Cl*, on the clean faces of conductors", "what_changes": "the face", "about": "These values are gathered from the members' own records, and the series may have further members that aren't given here. A pair of members is compared in the methods that have both. The methods disagree on it if two put it in opposite orders, each by more than any stated margin, and it's otherwise too close to tell if one is within that margin. Signs are counted likewise. A percentage is null where the mean size is within the margin. Agreement between methods doesn't show that they're right.", "quantities": [{"quantity": "the reaction's energy, in eV", "methods_and_checks": ["Plane-wave PAW DFT. rev-vdW-DF2 made the structures and vibrations, from starts that learned potentials proposed, and r²SCAN+rVV10, optB88-vdW and RPBE are single points on those structures. optB88-vdW is close kin to rev-vdW-DF2, so their agreement shows little, and RPBE has no dispersion, so it binds large fragments too weakly. A star marks what is adsorbed. Each fragment is alone in its cell on a clean face, where a film that grows is crowded and rough. Energies are electronic, with no zero-point energy unless they say so. Against 9 binding energies of H, O and small molecules on Ru, Rh and Ir, derived from measurements, the mean absolute error was 0.33 eV (29% of the mean size) in rev-vdW-DF2, 0.49 (43%) in r²SCAN+rVV10, 0.33 (29%) in optB88-vdW and 0.29 (25%) in RPBE. In rev-vdW-DF2, all of them were too strong. RPBE's error is mostly that of NH₃ and two alkanes, which it binds too weakly or not at all. In rev-vdW-DF2, 7 differences between them of over 0.2 eV (0.61 on average) were 25% off, and 100% had the right sign. So rev-vdW-DF2 missed our pass mark (0.2 eV and 25%, with differences under 50% off and 85% right in sign). Trends between faces are barely tested. No measured case had a halogen, a precursor or a large ligand, or was on Mo or a compound. In all 26 whole reactions that were checked against tabulated enthalpies (of metal halides, carbonyls and RuO₄), all four methods put the way from the gaseous precursor to the film too far uphill, by a mean 1.6 to 1.9 eV a molecule (47% to 57% of the mean size). Their spread doesn't show this error, and how it's shared among the steps is unknown."], "members": [{"member": "Al₃Ta(110)", "rev-vdW-DF2": 0.26, "r²SCAN+rVV10": 0.37, "optB88-vdW": 0.2, "RPBE": -0.02}, {"member": "TaSi₂(10-12)", "note": "Ta(CH3)2Cl* moves distant atoms of the slab by up to 0.92 Å, so its energy may include a change of the face itself.", "rev-vdW-DF2": 0.21, "r²SCAN+rVV10": 0.25, "optB88-vdW": 0.27, "RPBE": 0.13}, {"member": "ε-TaN(10-11)", "rev-vdW-DF2": -0.36, "r²SCAN+rVV10": -0.41, "optB88-vdW": -0.4, "RPBE": -0.45}], "agreement": {"margin": 0.05, "all methods but RPBE": {"on_each_member's_sign": {"agree": 3, "disagree": 0}, "on_each_pair's_order": {"agree": 2, "disagree": 1}}, "all methods": {"on_each_member's_sign": {"agree": 2, "disagree": 0, "too_close_to_tell": 1}, "on_each_pair's_order": {"agree": 2, "disagree": 1}}, "r²SCAN+rVV10 against rev-vdW-DF2": {"on_each_member's_sign": {"agree": 3, "disagree": 0}, "on_each_pair's_order": {"agree": 2, "disagree": 0, "too_close_to_tell": 1}, "mean_difference": 0.0333, "mean_absolute_difference_as_percent_of_the_mean_size": 24.1, "mean_absolute_difference_in_changes_between_members_as_percent_of_their_mean_size": 25.8}, "optB88-vdW against rev-vdW-DF2": {"on_each_member's_sign": {"agree": 3, "disagree": 0}, "on_each_pair's_order": {"agree": 2, "disagree": 0, "too_close_to_tell": 1}, "mean_difference": -0.0133, "mean_absolute_difference_as_percent_of_the_mean_size": 19.3, "mean_absolute_difference_in_changes_between_members_as_percent_of_their_mean_size": 19.4}, "RPBE against rev-vdW-DF2": {"on_each_member's_sign": {"agree": 2, "disagree": 0, "too_close_to_tell": 1}, "on_each_pair's_order": {"agree": 2, "disagree": 0, "too_close_to_tell": 1}, "mean_difference": -0.15, "mean_absolute_difference_as_percent_of_the_mean_size": 54.2, "mean_absolute_difference_in_changes_between_members_as_percent_of_their_mean_size": 32.3}}}, {"quantity": "the barrier, as the rise from the reactants to the highest of them, the top and the products, in eV", "methods_and_checks": ["Plane-wave PAW DFT. rev-vdW-DF2 made the structures and vibrations, from starts that learned potentials proposed, and r²SCAN+rVV10, optB88-vdW and RPBE are single points on those structures. optB88-vdW is close kin to rev-vdW-DF2, so their agreement shows little, and RPBE has no dispersion, so it binds large fragments too weakly. A star marks what is adsorbed. Each fragment is alone in its cell on a clean face, where a film that grows is crowded and rough. Energies are electronic, with no zero-point energy unless they say so. Against 15 barriers of small molecules on Ru, Rh, Ir and NiAl, derived from measurements (three are those of functionals that match molecular beams, one of them RPBE), the mean absolute error was 0.41 eV (46% of the mean size) in rev-vdW-DF2, 0.50 (55%) in r²SCAN+rVV10, 0.35 (39%) in optB88-vdW and 0.16 (18%) in RPBE. On average rev-vdW-DF2 put the 7 from the gas 0.56 eV (77%) too low, the 5 splittings on the surface 0.29 eV (31%) too low and the 3 recombinations 0.28 eV (22%) too high. In rev-vdW-DF2, 29 differences between them of over 0.2 eV (0.87 on average) were 58% off, and 86% had the right sign. So rev-vdW-DF2 missed our pass mark (0.2 eV and 25%, with differences under 50% off and 85% right in sign). RPBE met it. Trends between faces are barely tested. No measured case had a halogen, a precursor or a large ligand, or was on Mo or a silicide. In all 26 whole reactions that were checked against tabulated enthalpies (of metal halides, carbonyls and RuO₄), all four methods put the way from the gaseous precursor to the film too far uphill, by a mean 1.6 to 1.9 eV a molecule (47% to 57% of the mean size). Their spread doesn't show this error, and how it's shared among the steps is unknown."], "members": [{"member": "Al₃Ta(110)", "rev-vdW-DF2": 0.52, "r²SCAN+rVV10": 0.58, "optB88-vdW": 0.51, "RPBE": 0.41}, {"member": "TaSi₂(10-12)", "note": "Ta(CH3)2Cl* moves distant atoms of the slab by up to 0.92 Å, so its energy may include a change of the face itself.", "rev-vdW-DF2": 0.62, "r²SCAN+rVV10": 0.79, "optB88-vdW": 0.65, "RPBE": 0.55}, {"member": "ε-TaN(10-11)", "rev-vdW-DF2": 0.25, "r²SCAN+rVV10": 0.2, "optB88-vdW": 0.22, "RPBE": 0.22}], "agreement": {"margin": 0.05, "all methods but RPBE": {"on_each_member's_sign": {"agree": 3, "disagree": 0}, "on_each_pair's_order": {"agree": 3, "disagree": 0}}, "all methods": {"on_each_member's_sign": {"agree": 3, "disagree": 0}, "on_each_pair's_order": {"agree": 3, "disagree": 0}}, "r²SCAN+rVV10 against rev-vdW-DF2": {"on_each_member's_sign": {"agree": 3, "disagree": 0}, "on_each_pair's_order": {"agree": 3, "disagree": 0}, "mean_difference": 0.06, "mean_absolute_difference_as_percent_of_the_mean_size": 20.1, "mean_absolute_difference_in_changes_between_members_as_percent_of_their_mean_size": 59.5}, "optB88-vdW against rev-vdW-DF2": {"on_each_member's_sign": {"agree": 3, "disagree": 0}, "on_each_pair's_order": {"agree": 3, "disagree": 0}, "mean_difference": -0.00333, "mean_absolute_difference_as_percent_of_the_mean_size": 5.0, "mean_absolute_difference_in_changes_between_members_as_percent_of_their_mean_size": 16.2}, "RPBE against rev-vdW-DF2": {"on_each_member's_sign": {"agree": 3, "disagree": 0}, "on_each_pair's_order": {"agree": 3, "disagree": 0}, "mean_difference": -0.07, "mean_absolute_difference_as_percent_of_the_mean_size": 15.1, "mean_absolute_difference_in_changes_between_members_as_percent_of_their_mean_size": 21.6}}}]}